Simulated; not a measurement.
{"fragment": "CH2C(O)CHC(CH2)O", "formula": "C5H5O2", "face": "Rh(111)", "about": "Part of a network of reactions for the thermal atomic layer deposition of Rh on itself. The slab was cut from the crystal at rev-vdW-DF2's lattice (a = 3.811 Å), and is 6.6 Å thick, with its lowest 50% of atoms held. In rev-vdW-DF2's tests of this slab with Cl, CO and an adatom, a finer k-mesh than the energies' moved an energy of adsorption by up to 0.01 eV (0.6%), a wider cell (where the site was the same) by 0.04 eV (2.1%), and more held layers by 0.06 eV (3.0%), where the percentages are of those energies' mean size. The clean slab has no moment in rev-vdW-DF2, but r²SCAN+rVV10 has a magnetic state that is 3 meV an atom lower, which isn't used.", "method": "Plane-wave PAW DFT. rev-vdW-DF2 made the structures and vibrations, from starts that learned potentials proposed, and r²SCAN+rVV10, optB88-vdW and RPBE are single points on those structures. optB88-vdW is close kin to rev-vdW-DF2, so their agreement shows little, and RPBE has no dispersion, so it binds large fragments too weakly. A star marks what is adsorbed. Each fragment is alone in its cell on a clean face, where a film that grows is crowded and rough. Energies are electronic, with no zero-point energy unless they say so. The slab is Rh64, with its lowest 32 atoms held, in a cell of 1.01 nm² by 22.5 Å, with a dipole correction. Its k-mesh is 2×2 shifted for structures and 3×3 shifted for energies, which are extrapolated from a Gaussian smearing of 0.2 eV. Each energy had a search for lower electronic states. rev-vdW-DF2's also tested for a magnet, and the other methods have spin only where it found one. Free molecules and solids were relaxed in rev-vdW-DF2 too, in cells and meshes of their own, and each method has one cutoff for them and the slab. Atoms count as bonded within 1.22 times the sum of their covalent radii plus 0.1 Å, and hollows of different stacking aren't told apart. Wavenumbers are with the slab held still, so by the reduced mass the stretch of a bond to one of its atoms is too low, by up to about half where that atom is much the lighter.", "search": "The learned potential PET-MAD relaxed 64 starts, which were made by docking it at random sites. It then tried 32 changes to the lowest. Another learned potential relaxed 96 more starts. DFT relaxed 2 of the proposed structures.", "known_errors": ["Against 9 binding energies of H, O and small molecules on Ru, Rh and Ir, derived from measurements, the mean absolute error was 0.33 eV (29% of the mean size) in rev-vdW-DF2, 0.49 (43%) in r²SCAN+rVV10, 0.33 (29%) in optB88-vdW and 0.29 (25%) in RPBE. In rev-vdW-DF2, all of them were too strong. RPBE's error is mostly that of NH₃ and two alkanes, which it binds too weakly or not at all. In rev-vdW-DF2, 7 differences between them of over 0.2 eV (0.61 on average) were 25% off, and 100% had the right sign. So rev-vdW-DF2 missed our pass mark (0.2 eV and 25%, with differences under 50% off and 85% right in sign). Trends between faces are barely tested. No measured case had a halogen, a precursor or a large ligand, or was on Mo or a compound.", "A random 75 early fragments were searched again, about three times as hard and from another seed. In rev-vdW-DF2 that found a state over 0.1 eV lower (3% of a mean formation energy) in 6 of them, by at most 0.8 eV. The larger ones among them had had about 50 to 65 starts on PET-MAD, where later ones have 112."], "first_starts_that_became_something_else_on_PET-MAD": {"cyclo[C(O)CH(C(CH2)(O))CH2]*": 1, "cyclo[C(O)CH2CH2C(O)CH]*": 1}, "formation_energy_eV": {"reaction": "5 CH4(g) + 2 H2O(g) → CH2C(O)CHC(CH2)O* + 9.5 H2(g)", "rev-vdW-DF2": 4.47, "r²SCAN+rVV10": 4.77, "optB88-vdW": 4.39, "RPBE": 7.13, "range": "2.74 eV, 53% of their mean size (0.38 eV without RPBE)", "signs": "agree"}, "in_rev-vdW-DF2": {"bonded": "C to 1 Rh (×3); O to 1 Rh (×2)", "bonds_to_the_slab_Å": {"C1–Rh(s)": [2.13], "O5–Rh(s)": [2.06], "C6–Rh(s)": [2.12], "C9–Rh(s)": [2.14], "O12–Rh(s)": [2.06]}, "own_bonds_Å": {"C1–C4": 1.45, "C4–O5": 1.31, "C4–C6": 1.47, "C6–C8": 1.47, "C8–C9": 1.44, "C8–O12": 1.32}, "bader_charge_e": -0.78, "bader_charges_e": {"C1": -0.11, "C4": 0.68, "O5": -1.04, "C6": -0.11, "C8": 0.65, "C9": -0.11, "O12": -1.02}, "work_function_eV": {"clean": 5.43, "with_it": 5.04}, "d_band_centre_of_the_bonded_atoms_when_clean_eV": -1.77, "largest_move_of_a_slab_atom_Å": 0.12, "wavenumbers_cm-1": "89 110 122 242 314 326 345 376 387 395 432 494 588 616 654 715 740 803 860 924 933 937 981 992 1142 1239 1269 1315 1356 1397 1409 2992 3007 3038 3075 3107", "poses_and_their_eV_above_it_on_the_structures_mesh": [["C to 1 Rh (×3); O to 1 Rh (×2)", 0.0], ["C to 1 Rh (×5); O to 1 Rh (×2)", 0.55]], "structure_Å": "C1 0.00 0.00 2.24; H2 0.03 1.02 2.64; H3 -0.82 -0.61 2.62; C4 1.30 -0.65 2.16; O5 2.38 0.10 2.09; C6 1.40 -2.11 2.14; H7 0.55 -2.66 2.55; C8 2.65 -2.87 2.14; C9 3.98 -2.30 2.21; H10 4.74 -3.01 2.54; H11 4.06 -1.28 2.61; O12 2.53 -4.19 2.11; Rh(s) -0.15 0.16 0.11; Rh(s) 2.61 0.20 0.05; Rh(s) 1.21 -2.18 0.03; Rh(s) 3.99 -2.18 0.08; Rh(s) 2.58 -4.52 0.08"}, "run_times": ["a search for a fragment's poses with the learned potential PET-MAD (76 atoms): 205 s on 16 vCPUs (AMD EPYC).", "relaxations with a learned potential, and not DFT (76 atoms): 35 s on one shared H100.", "rev-vdW-DF2 relaxation of a slab, 3 runs (64 to 76 atoms): 27 to 90 s each on 16 vCPUs (AMD EPYC, Intel Xeon).", "rev-vdW-DF2 single point on a slab, with a search for lower electronic states, 3 runs (64 to 76 atoms): 21 to 254 s each on 16 vCPUs (AMD EPYC).", "r²SCAN+rVV10 single point on a slab, with a search for lower electronic states, 2 runs (64 to 76 atoms): 103 to 142 s each on 16 vCPUs (AMD EPYC).", "optB88-vdW single point on a slab, with a search for lower electronic states, 2 runs (64 to 76 atoms): 43 s each on 16 vCPUs (AMD EPYC).", "RPBE single point on a slab, with a search for lower electronic states, 2 runs (64 to 76 atoms): 26 to 33 s each on 16 vCPUs (AMD EPYC).", "rev-vdW-DF2 force constants of an adsorbate by finite differences in the DFT code, 2 runs (76 atoms): 434 to 495 s each on 16 vCPUs (AMD EPYC)."]}